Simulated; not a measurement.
{"formula": "LiEu3SiO4Cl3", "space_group": "Pmna", "property": "Mössbauer parameters", "of": {"nucleus": "151Eu"}, "method": {"name": "r²SCAN", "program": "dft", "known_error": "In our tests its isomer shifts missed 26 measured ones by 1.3 mm/s on average, of a range of 14."}, "notes": ["The parameters are for atoms at rest. Velocities are for the γ ray of 21.54 keV. The coupling is eQVzz, for the ground level's tabulated quadrupole moment Q of +903 mb (Stone, IAEA, INDC(NDS)-0833, 2021). A site's number counts its element's sites in the structure's order.", "The isomer shift is against EuF₃, from the density at the nucleus by a straight line that is fitted to the measured shifts of 26 sites. It spreads the shifts of Eu(II) about half as widely again as they are measured. For Eu(III) it has held only in oxides and a fluoride. Beside Cl and Br, r²SCAN left that ion partly divalent, and its shift 4 mm/s too low. We haven't compared this nucleus's calculated couplings with measured ones.", "Spin–orbit coupling is left out, which can move the gradients at and beside Eu. In our tests it moved some heavy elements' by next to nothing, and Bi's in Bi₂Se₃ by over half.", "The gradients are those of the magnetic state, whose order, uneven filling of the orbitals or slight distortion can give a site a gradient or an asymmetry that the structure's symmetry forbids.", "The line was fitted to shifts from −13.6 to +0.8 mm/s, so one outside that range may be further off.", "The remaining notes are on the crystal's structure and ground state.", "r²SCAN can make the volume of a compound of divalent Eu 5% too small.", "r²SCAN puts europium's filled 4f states too high, so the real gap may be much wider than r²SCAN's.", "r²SCAN can choose the wrong magnetic order, or give one to a crystal that really has none."], "structure": {"cell": {"a": 9.404, "b": 6.969, "c": 13.546}, "sites": [["Li", "2a", 0, 0, 0], ["Li", "2b", 0.5, 0, 0], ["Eu", "4f", 0.2408, 0.5, 0], ["Eu", "4g", 0.25, 0.1684, 0.25], ["Eu", "4h", 0, 0.2774, 0.6907], ["Si", "4h", 0, 0.2931, 0.3885], ["O", "4h", 0, 0.078, 0.341], ["O", "4h", 0, 0.2765, 0.5084], ["O", "8i", 0.1391, 0.4128, 0.3504], ["Cl", "4h", 0, 0.2998, 0.1071], ["Cl", "8i", 0.1834, 0.1653, 0.8742]], "relaxed_in": "r²SCAN", "starting_structure": "a measured one from the Crystallography Open Database"}, "values": {"sites": {"Eu1": {"isomer_shift_mm_per_s": -13.6, "quadrupole_coupling_mm_per_s": -25.54, "Vzz_1e21_V_per_m2": -20.3, "asymmetry": 0.45, "Vzz_axis": "at 29° to its shortest bond (to O)"}, "Eu2": {"isomer_shift_mm_per_s": -13.7, "quadrupole_coupling_mm_per_s": 26.13, "Vzz_1e21_V_per_m2": 20.8, "asymmetry": 0.14, "Vzz_axis": "at 83° to its shortest bond (to O)"}, "Eu3": {"isomer_shift_mm_per_s": -14.4, "quadrupole_coupling_mm_per_s": -19.22, "Vzz_1e21_V_per_m2": -15.3, "asymmetry": 0.76, "Vzz_axis": "at 73° to its shortest bond (to O)"}}, "mean_isomer_shift_mm_per_s": -13.9}, "ground_state": {"method": "r²SCAN", "program": "dft", "energy_above_hull_meV_per_atom": 1, "magnetic_order": "ferromagnetic"}, "notes_on_the_results": {"notes": ["No hyperfine field is given, since in our tests at Eu and Gd its contact part was 3 to 8 times the whole measured field."]}, "run_times": {"this_property": ["r²SCAN single point with electric field gradients (48 atoms, 48 k-points, spin-polarised): 2.7 min on 16 vCPUs (AMD EPYC)."]}}